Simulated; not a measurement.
{"formula": "NiIr2", "space_group": "Cm", "property": "Mössbauer parameters", "of": {"nucleus": "193Ir"}, "method": {"name": "r²SCAN", "program": "dft", "known_error": "These runs use the DFT code's usual PAW data, as the ground state did."}, "notes": ["The hyperfine field rests on the calculated magnetic order, leaves out its orbital and dipolar parts, which can be as large, and isn't given as a value. It has hardly been tested at this nucleus, and may be several times off.", "Spin–orbit coupling is left out, which can move the gradients at and beside Ir. In our tests it moved some heavy elements' by next to nothing, and Bi's in Bi₂Se₃ by over half.", "The gradients are those of the magnetic state, whose order, uneven filling of the orbitals or slight distortion can give a site a gradient or an asymmetry that the structure's symmetry forbids.", "Where the asymmetry is near 1, the signs and Vzz's axis say little.", "The remaining notes are on the crystal's structure and ground state.", "r²SCAN can give a metal moments that are too large, or that the real one lacks, and can choose the wrong order."], "structure": {"cell": {"a": 9.676, "b": 2.698, "c": 6.297, "beta": 103.99}, "sites": [["Ni", "2a", 0, 0, 0], ["Ni", "2a", 0.3361, 0, 0.6748], ["Ir", "2a", 0.058, 0, 0.6207], ["Ir", "2a", 0.3907, 0, 0.2799], ["Ir", "2a", 0.6679, 0, 0.3378], ["Ir", "2a", 0.7225, 0, 0.9465]], "relaxed_in": "r²SCAN", "starting_structure": "a calculated one from the Alexandria database"}, "values": {"sites": {"Ir1": {"isomer_shift_mm_per_s": 0.47, "quadrupole_splitting_mm_per_s": 0.87, "Vzz_1e21_V_per_m2": 5.43, "asymmetry": 0.47, "Vzz_axis": "at 45° to its shortest bond (to Ni)", "contact_hyperfine_field_T": null}, "Ir2": {"isomer_shift_mm_per_s": 0.41, "quadrupole_splitting_mm_per_s": 0.49, "Vzz_1e21_V_per_m2": 3.17, "asymmetry": 0.24, "Vzz_axis": "at 51° to its shortest bond (to Ir)", "contact_hyperfine_field_T": null}, "Ir3": {"isomer_shift_mm_per_s": 0.36, "quadrupole_splitting_mm_per_s": -0.65, "Vzz_1e21_V_per_m2": -3.71, "asymmetry": 0.92, "Vzz_axis": "at 30° to its shortest bond (to Ir)", "contact_hyperfine_field_T": null}, "Ir4": {"isomer_shift_mm_per_s": 0.41, "quadrupole_splitting_mm_per_s": 0.81, "Vzz_1e21_V_per_m2": 5.21, "asymmetry": 0.25, "Vzz_axis": "at 31° to its shortest bond (to Ni)", "contact_hyperfine_field_T": null}}, "mean_isomer_shift_mm_per_s": 0.41}, "ground_state": {"method": "r²SCAN", "program": "dft", "energy_above_hull_meV_per_atom": 71, "magnetic_order": "ferromagnetic"}, "notes_on_the_results": {"notes": ["The parameters are for atoms at rest. Velocities are for the γ ray of 73 keV. The splitting has the sign of eQVzz, for the ground level's tabulated quadrupole moment Q of +751 mb (Stone, IAEA, INDC(NDS)-0833, 2021). A site's number counts its element's sites in the structure's order.", "At Ir1 the calculation gives a contact hyperfine field of −15.4 T, counted as positive along the crystal's net spin moment.", "At Ir2 the calculation gives a contact hyperfine field of −12.2 T, counted as positive along the crystal's net spin moment.", "At Ir3 the calculation gives a contact hyperfine field of −18.1 T, counted as positive along the crystal's net spin moment.", "At Ir4 the calculation gives a contact hyperfine field of −18.7 T, counted as positive along the crystal's net spin moment.", "By Löwdin's projections in the DFT code, Ir1's d orbitals hold 7.91 electrons, and dxy + dx²−y² − (dxz + dyz)/2 − dz² is −0.11, with z along the axis of Vzz; Ir3's d orbitals hold 7.89 electrons, and dxy + dx²−y² − (dxz + dyz)/2 − dz² is +0.19, with z along the axis of Vzz; Ir4's d orbitals hold 7.93 electrons, and dxy + dx²−y² − (dxz + dyz)/2 − dz² is −0.11, with z along the axis of Vzz. These counts move charge from anions to cations, so they compare only between sites with like neighbours, and to about 0.03 electron. A positive imbalance makes Vzz more positive, but uneven p orbitals, which aren't counted, often outweigh it.", "The isomer shift is against Ir metal, from the density at the nucleus by a straight line that is fitted to the measured shifts of 7 sites. So few sites make the known error itself unsure, and five of them are complex ions, which we calculated in salts of our own choice.", "The remaining notes are on the crystal's structure and ground state.", "Another structure of this formula, one from Alexandria in space group Immm, lies 64 meV per atom below the crystal."]}, "run_times": {"this_property": ["r²SCAN single point with electric field gradients (6 atoms, 5,400 k-points, spin-polarised): 7.0 min on 16 vCPUs (Intel Xeon).", "r²SCAN single point with electric field gradients on a coarser k-mesh as a check (6 atoms, 2,450 k-points, spin-polarised): 1.9 min on 16 vCPUs (Intel Xeon).", "r²SCAN single point (6 atoms, 1,152 k-points, spin-polarised): 1.9 min on 16 vCPUs (Intel Xeon).", "Together these used 2.9 vCPU-hours."]}}